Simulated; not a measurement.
{"material": "LaSi₂ on GaAs(001)", "family": "semiconductors under one contact", "design": {"semiconductor": "GaAs", "face": "(001)", "contact": "LaSi2"}, "name": "LaSi₂ on GaAs(001)", "semiconductor": "GaAs", "semiconductor_face": "(001)", "contact": "LaSi2", "contact_structure": "ThSi₂ type", "contact_space_group": "I4_1/amd", "spin": "none, so any magnetic order is left out", "terminating_element": null, "segregated_element": null, "method": "Periodic cells of alternating semiconductor and contact, each with two interfaces and its own orientation of the contact, which takes the strain. The learned potential PET-MAD chose each cell's endings and arrangement. Our DFT code then relaxed all but the semiconductor's middle in r²SCAN (PAW, 480 eV). A barrier joins r²SCAN's Fermi level to the bulk's HSE06 band edges through the electrostatic potential in that middle, with spin–orbit coupling in the valence edge. It and the interface energy are means of the cell's two interfaces. The interface energy is against the bulk semiconductor and the strained contact, whose strain energy is the learned potential's, at the chemical potentials given, which are in the middle of any range that is left free, and against the pure element for any added atoms. That with no reservoir has each cell at the potentials that favour it least, of those that the two crystals allow. A relaxation has settled once its forces are under 0.12 eV/Å and the next step promises under 0.03 eV, or once they are under 0.35 eV/Å and two steps have gained under 0.03 eV.", "check_against_measurements": {"summary": "The calculated electron barriers were compared with 84 published values, for cleanly laid metals and a few silicides on 16 semiconductors, and their difference between two semiconductors under one contact was 0.42 eV off (root mean square), or 0.38 eV without two partly finished cases. Diamond, SiC, GaN and ZnO were then set aside, as their barriers had been 0.6 to 1.2 eV off in separate checks of changing the contact, and on the other eleven it was 0.30 eV off, against 0.58 eV for predicting none, with barriers that were 0.16 eV too low on average, and nearly 0.4 eV on ZnS, ZnTe and CdTe. The difference between two contacts on one III–V crystal was worse than predicting none, and so was that between two nitrides or other such compounds on Si or Ge. On Ge, counting a later comparison, six of the seven contacts that were calculated under 0.35 eV measure 0.49 to 0.60. The ordered alloys, InAs, GaSb, AlSb, AlP, BP, BAs, BeTe, CdSe, the polar faces of CdS, compound contacts on any of these but Si and Ge, hole barriers, interface energies and the effect of changing the face are unchecked.", "properties": {"electron barrier": {"bar": "missed, with an error in a change of 0.42 eV, against a bar of 0.40 and 1.50 for predicting no change, once two partly finished cases are counted", "least_change_taken_as_resolved": "0.45 eV"}}, "failed": {"a barrier's change between two contacts on one III–V crystal": "an error in a change of 0.22 eV, against a bar of 0.40 and 0.17 for predicting no change", "a barrier's change between two nitrides or other such compounds on Si or Ge": "an error in a change of 0.36 eV, against a bar of 0.40 and 0.26 for predicting no change"}}, "notes": ["with one cell, the barrier is that of the arrangement found, and another search could give a different one", "arsenic's chemical potential is against its layers as r²SCAN relaxed them, which lie much further apart than in grey arsenic", "every interface is clean and at 0 K; the search lets the outer 3 to 4 Å of each crystal mix, which for a reactive metal can take up most or all of the contact, as that may be only 11 Å thick", "the search is short and can miss the lowest arrangement, and the barriers have no image lowering or band bending", "the k-mesh is shifted to leave out the zone's centre, so states at a band's very edge aren't sampled; a negative barrier means that the Fermi level lies in the band, and its size is rough", "VASP supplied the band edges' small steps from the k-mesh to the true extrema, and the spin–orbit shift"], "caution": "Some of these results are doubtful; see the notes after them.", "electron_barrier_eV": 0.24, "hole_barrier_eV": 0.99, "hse06_band_gap_eV": 1.23, "interface_energy_J_per_m2": 0.02, "interface_energy_with_no_reservoir_J_per_m2": 0.98, "values_are": "means over the cells", "cells_without_a_result": 0, "barrier_standard_error_eV": 0.14, "barrier_standard_error_is": "from the difference between a cell's two interfaces", "chemical_potentials_against_the_elements_eV": {"Ga": -0.45, "As": -0.45, "La": -1.06, "Si": -0.53}, "cells": [{"contact_face": "(001)", "contact_strains_percent": [2.5, 2.4], "area_angstrom2": 80.4, "formula": "As45Ga40La27Si40", "electron_barrier_eV": 0.24, "hole_barrier_eV": 0.99, "interface_energy_J_per_m2": 0.02, "rough_electron_barriers_at_the_semiconductors_upper_and_lower_faces_from_the_field_in_its_middle_eV": [0.1, 0.38], "k_mesh": [4, 4, 1], "largest_force_eV_per_angstrom": 0.055, "relaxation_settled": true, "thickest_mixed_layer_angstrom": 0.0, "contact_atoms": 67, "contact_atoms_over_3.6_angstrom_from_the_semiconductors": 54, "structure_from_the_learned_potential": {"lattice_angstrom": [[4.01, 8.019, 0.0], [-8.019, 4.01, 0.0], [-0.976, -4.015, 44.608]], "species": ["Si", "Si", "Si", "Si", "Si", "Si", "Si", "Si", "La", "La", "La", "La", "La", "La", "As", "As", "As", "As", "As", "Ga", "Ga", "Ga", "Ga", "Ga", "As", "As", "As", "As", "As", "Ga", "Ga", "Ga", "Ga", "Ga", "As", "As", "As", "As", "As", "Ga", "Ga", "Ga", "Ga", "Ga", "As", "As", "As", "As", "As", "Ga", "Ga", "Ga", "Ga", "Ga", "As", "As", "As", "As", "As", "Ga", "Ga", "Ga", "Ga", "Ga", "As", "As", "As", "As", "As", "Ga", "Ga", "Ga", "Ga", "Ga", "As", "As", "As", "As", "As", "Ga", "Ga", "Ga", "Ga", "Ga", "As", "As", "As", "As", "As", "Ga", "Ga", "Ga", "Ga", "Ga", "As", "As", "As", "As", "As", "La", "La", "La", "La", "La", "Si", "Si", "Si", "Si", "Si", "Si", "Si", "Si", "La", "La", "La", "La", "Si", "Si", "Si", "Si", "Si", "Si", "Si", "Si", "La", "La", "La", "La", "Si", "Si", "Si", "Si", "Si", "Si", "Si", "Si", "La", "La", "La", "La", "Si", "Si", "Si", "Si", "Si", "Si", "Si", "Si", "La", "La", "La", "La"], "cartesian_positions_angstrom": [[0.989, 7.045, -16.254], [-5.006, 5.0, -16.255], [-2.997, 9.128, -16.195], [-1.018, 2.917, -16.199], [2.962, 6.075, -15.124], [-6.971, 5.971, -15.125], [-1.081, 8.095, -15.039], [-2.922, 3.942, -15.037], [0.206, 4.916, -14.164], [-4.218, 7.132, -14.156], [2.045, 8.848, -13.888], [-6.075, 3.208, -13.877], [-1.799, 7.97, -12.009], [-2.199, 4.061, -12.006], [-3.985, 10.028, -11.702], [-0.024, 1.986, -11.701], [-4.008, 2.005, -11.365], [-4.116, 6.045, -11.316], [0.105, 5.977, -11.31], [2.181, 5.949, -10.032], [-6.188, 6.068, -10.034], [-1.86, 1.801, -9.98], [-2.152, 10.218, -9.977], [-2.008, 6.012, -9.678], [-6.014, 8.014, -8.558], [-6.059, 4.104, -8.522], [2.053, 7.915, -8.522], [-1.994, 3.887, -8.499], [-2.01, 8.132, -8.498], [0.028, 8.023, -7.109], [-4.034, 4.0, -7.11], [0.033, 4.029, -7.094], [-4.04, 7.997, -7.095], [-8.018, 4.008, -7.057], [-4.009, 2.002, -5.69], [-4.006, 5.999, -5.684], [-4.012, 10.007, -5.674], [0.003, 2.017, -5.674], [-0.003, 6.024, -5.683], [2.005, 6.015, -4.253], [-2.005, 2.005, -4.253], [-2.005, 6.015, -4.253], [-2.005, 10.024, -4.253], [-6.015, 6.015, -4.253], [2.005, 8.019, -2.835], [-2.005, 4.01, -2.835], [-2.005, 8.019, -2.835], [-6.015, 4.01, -2.835], [2.005, 4.01, -2.835], [-4.01, 8.019, -1.418], [4.01, 8.019, -1.418], [0.0, 4.01, -1.418], [0.0, 8.019, -1.418], [-4.01, 4.01, -1.418], [-4.01, 10.024, 0.0], [0.0, 2.005, 0.0], [0.0, 6.015, 0.0], [-4.01, 2.005, 0.0], [-4.01, 6.015, 0.0], [-2.005, 6.015, 1.418], [-2.005, 10.024, 1.418], [-6.015, 6.015, 1.418], [2.005, 6.015, 1.418], [-2.005, 2.005, 1.418], [-2.005, 8.019, 2.835], [-6.015, 4.01, 2.835], [2.005, 4.01, 2.835], [2.005, 8.019, 2.835], [-2.005, 4.01, 2.835], [0.0, 4.01, 4.253], [0.0, 8.019, 4.253], [-4.01, 4.01, 4.253], [-4.01, 8.019, 4.253], [0.0, 0.0, 4.253], [-0.01, 6.021, 5.692], [-3.999, 1.997, 5.692], [-3.983, 6.012, 5.683], [-4.01, 10.024, 5.684], [-0.026, 2.007, 5.683], [-6.015, 6.017, 7.03], [-2.0, 9.992, 7.08], [1.999, 6.051, 7.08], [-1.996, 5.985, 7.133], [-2.013, 2.038, 7.134], [-6.004, 4.004, 8.436], [2.0, 4.018, 8.436], [-2.047, 8.001, 8.563], [2.048, 8.041, 8.564], [-2.004, 4.012, 8.609], [0.0, 8.028, 9.896], [-4.129, 7.996, 9.935], [0.094, 3.973, 9.929], [-7.893, 4.041, 9.933], [-4.101, 4.06, 9.934], [-4.006, 10.028, 11.477], [0.093, 5.919, 11.512], [-4.143, 6.009, 11.502], [0.136, 2.018, 11.493], [-4.098, 2.111, 11.515], [2.012, 8.131, 12.36], [-2.003, 7.921, 12.368], [-1.998, 4.015, 12.638], [-5.888, 8.115, 13.179], [-6.133, 3.927, 13.204], [-3.817, 5.079, 14.85], [-0.161, 2.951, 14.851], [2.038, 6.741, 14.921], [-2.002, 9.306, 14.927], [-5.991, 6.029, 15.734], [0.024, 8.026, 15.785], [-3.986, 10.045, 15.986], [-1.991, 4.015, 15.983], [-4.934, 3.088, 17.061], [-1.025, 0.933, 16.951], [-2.942, 7.106, 16.945], [0.964, 4.942, 17.054], [-5.997, 6.024, 18.141], [-1.988, 4.024, 18.288], [-3.994, 10.037, 18.296], [0.016, 8.032, 18.16], [-7.002, 4.043, 19.271], [-2.972, 1.978, 19.278], [-4.98, 8.004, 19.269], [-0.986, 6.062, 19.276], [0.024, 3.004, 20.423], [-4.0, 5.032, 20.423], [2.011, 7.024, 20.429], [-1.976, 9.033, 20.43], [-6.994, 4.027, 21.61], [-2.981, 2.01, 21.609], [-4.991, 8.016, 21.607], [-0.986, 6.023, 21.606], [-0.983, 1.008, 22.656], [-4.985, 3.018, 22.653], [1.021, 5.016, 22.644], [-2.984, 7.027, 22.648], [-3.988, 10.029, 23.822], [0.029, 8.021, 23.829], [-5.993, 6.025, 23.829], [-1.991, 4.023, 23.824], [-0.994, 1.009, 24.995], [-4.971, 3.018, 24.993], [1.022, 5.027, 24.979], [-2.98, 7.017, 24.981], [2.021, 7.005, 26.041], [-1.968, 9.01, 26.008], [0.006, 3.041, 26.009], [-3.978, 5.04, 26.044], [-2.988, 2.01, 27.25], [-6.994, 4.014, 27.179], [-0.983, 6.02, 27.271], [-4.991, 8.024, 27.233]]}, "structure_relaxed_in_r2scan": {"lattice_angstrom": [[4.01, 8.019, 0.0], [-8.019, 4.01, 0.0], [-0.984, -4.012, 44.509]], "species": ["Si", "Si", "Si", "Si", "Si", "Si", "Si", "Si", "La", "La", "La", "La", "La", "La", "As", "As", "As", "As", "As", "Ga", "Ga", "Ga", "Ga", "Ga", "As", "As", "As", "As", "As", "Ga", "Ga", "Ga", "Ga", "Ga", "As", "As", "As", "As", "As", "Ga", "Ga", "Ga", "Ga", "Ga", "As", "As", "As", "As", "As", "Ga", "Ga", "Ga", "Ga", "Ga", "As", "As", "As", "As", "As", "Ga", "Ga", "Ga", "Ga", "Ga", "As", "As", "As", "As", "As", "Ga", "Ga", "Ga", "Ga", "Ga", "As", "As", "As", "As", "As", "Ga", "Ga", "Ga", "Ga", "Ga", "As", "As", "As", "As", "As", "Ga", "Ga", "Ga", "Ga", "Ga", "As", "As", "As", "As", "As", "La", "La", "La", "La", "La", "Si", "Si", "Si", "Si", "Si", "Si", "Si", "Si", "La", "La", "La", "La", "Si", "Si", "Si", "Si", "Si", "Si", "Si", "Si", "La", "La", "La", "La", "Si", "Si", "Si", "Si", "Si", "Si", "Si", "Si", "La", "La", "La", "La", "Si", "Si", "Si", "Si", "Si", "Si", "Si", "Si", "La", "La", "La", "La"], "cartesian_positions_angstrom": [[1.001, 7.031, -16.233], [-5.014, 5.022, -16.232], [-2.963, 9.077, -16.157], [-1.05, 2.975, -16.16], [3.011, 6.063, -15.176], [-7.022, 5.991, -15.179], [-0.986, 8.035, -15.08], [-3.027, 4.015, -15.084], [0.274, 4.958, -14.167], [-4.288, 7.101, -14.16], [2.062, 8.83, -13.949], [-6.087, 3.223, -13.941], [-1.815, 8.024, -12.118], [-2.19, 4.009, -12.12], [-4.004, 10.046, -11.625], [-0.005, 1.977, -11.628], [-4.008, 2.007, -11.306], [-4.028, 6.051, -11.277], [0.018, 5.975, -11.274], [2.132, 5.963, -10.033], [-6.142, 6.067, -10.035], [-1.843, 1.819, -9.933], [-2.166, 10.208, -9.931], [-2.005, 6.014, -9.687], [-6.015, 8.019, -8.542], [-6.039, 4.115, -8.5], [2.03, 7.914, -8.499], [-1.996, 3.907, -8.48], [-2.012, 8.121, -8.479], [0.011, 8.025, -7.095], [-4.02, 4.003, -7.096], [0.026, 4.022, -7.095], [-4.036, 8.006, -7.095], [-8.019, 4.01, -7.065], [-4.01, 2.005, -5.669], [-4.006, 6.008, -5.67], [-4.011, 10.013, -5.664], [0.002, 2.015, -5.664], [-0.003, 6.02, -5.67], [2.005, 6.015, -4.253], [-2.005, 2.005, -4.253], [-2.005, 6.015, -4.253], [-2.005, 10.024, -4.253], [-6.015, 6.015, -4.253], [2.005, 8.019, -2.835], [-2.005, 4.01, -2.835], [-2.005, 8.019, -2.835], [-6.015, 4.01, -2.835], [2.005, 4.01, -2.835], [-4.01, 8.019, -1.418], [4.01, 8.019, -1.418], [0.0, 4.01, -1.418], [0.0, 8.019, -1.418], [-4.01, 4.01, -1.418], [-4.01, 10.024, 0.0], [0.0, 2.005, 0.0], [0.0, 6.015, 0.0], [-4.01, 2.005, 0.0], [-4.01, 6.015, 0.0], [-2.005, 6.015, 1.418], [-2.005, 10.024, 1.418], [-6.015, 6.015, 1.418], [2.005, 6.015, 1.418], [-2.005, 2.005, 1.418], [-2.005, 8.019, 2.835], [-6.015, 4.01, 2.835], [2.005, 4.01, 2.835], [2.005, 8.019, 2.835], [-2.005, 4.01, 2.835], [0.0, 4.01, 4.253], [0.0, 8.019, 4.253], [-4.01, 4.01, 4.253], [-4.01, 8.019, 4.253], [0.0, 0.0, 4.253], [-0.005, 6.02, 5.678], [-4.006, 2.0, 5.678], [-3.997, 6.015, 5.677], [-4.011, 10.025, 5.681], [-0.015, 2.006, 5.678], [-6.016, 6.017, 7.064], [-1.998, 10.008, 7.091], [1.996, 6.035, 7.092], [-1.999, 5.996, 7.116], [-2.013, 2.026, 7.117], [-5.997, 4.008, 8.471], [1.985, 4.016, 8.473], [-2.041, 8.009, 8.542], [2.037, 8.033, 8.545], [-2.008, 4.012, 8.561], [-0.004, 8.025, 9.894], [-4.104, 7.995, 9.94], [0.04, 3.967, 9.945], [-7.925, 4.039, 9.94], [-4.056, 4.056, 9.946], [-4.01, 10.028, 11.471], [0.084, 5.925, 11.493], [-4.118, 6.016, 11.475], [0.106, 2.007, 11.474], [-4.104, 2.101, 11.495], [1.977, 8.128, 12.478], [-1.985, 7.914, 12.488], [-2.006, 4.01, 12.817], [-5.816, 8.112, 13.298], [-6.224, 3.926, 13.326], [-3.896, 5.119, 14.908], [-0.091, 2.925, 14.912], [2.018, 6.778, 15.002], [-1.969, 9.276, 15.008], [-6.002, 6.025, 15.763], [0.024, 8.026, 15.742], [-3.986, 10.035, 15.951], [-1.994, 4.017, 15.921], [-4.92, 3.092, 17.082], [-1.02, 0.925, 16.966], [-2.955, 7.114, 16.963], [0.95, 4.948, 17.08], [-6.0, 6.027, 18.171], [-1.99, 4.021, 18.249], [-3.996, 10.037, 18.282], [0.015, 8.028, 18.131], [-7.006, 4.025, 19.243], [-2.967, 1.987, 19.237], [-4.979, 8.019, 19.237], [-1.0, 6.048, 19.232], [0.012, 3.0, 20.387], [-3.989, 5.038, 20.386], [2.003, 7.018, 20.391], [-1.97, 9.041, 20.391], [-7.004, 4.03, 21.58], [-2.991, 2.009, 21.568], [-4.993, 8.018, 21.572], [-0.987, 6.029, 21.56], [-0.994, 1.009, 22.594], [-4.989, 3.024, 22.591], [1.012, 5.019, 22.579], [-2.982, 7.028, 22.581], [-3.997, 10.03, 23.749], [0.022, 8.022, 23.75], [-5.995, 6.028, 23.753], [-1.994, 4.026, 23.749], [-1.004, 1.012, 24.93], [-4.974, 3.018, 24.926], [1.008, 5.04, 24.907], [-2.981, 7.008, 24.91], [2.013, 7.017, 25.958], [-1.976, 9.012, 25.922], [0.006, 3.037, 25.92], [-3.986, 5.029, 25.961], [-2.993, 2.014, 27.165], [-6.999, 4.021, 27.072], [-0.986, 6.024, 27.174], [-4.996, 8.029, 27.109]]}}], "notes_on_the_results": {"notes": ["in cell 1 the two interfaces together are rich in the semiconductor's anions, as the search could choose among a face's endings and add atoms; a real contact with fewer to draw on could have another barrier", "at electron barriers under 0.23 eV the Fermi level is inside r²SCAN's own conduction band, whose electrons may hold the barrier up", "the search could add or remove atoms at the chemical potentials given, as if from a reservoir, and the interface energy includes what that gained; had the two crystals been their only source, with pure elements left over, the same cells would give 0.98 J/m², or less if those elements reacted in turn", "the calculated gap is 0.2 to 0.4 eV narrower than the measured one"]}, "run_times": ["structure search with the learned potential PET-MAD (152 atoms): 643 s on 16 vCPUs (AMD EPYC).", "r²SCAN relaxation in our DFT code (152 atoms): 508 s on 16 vCPUs (Intel Xeon).", "r²SCAN single point in our DFT code (152 atoms): 363 s on 60 vCPUs (Intel Xeon)."]}